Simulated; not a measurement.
{"formula": "Ca2NiTeO6", "space_group": "P2_1/c", "property": "refractive index and optical absorption", "method": {"name": "r²SCAN+U by independent particles, moved to HSE06's gap, without excitons, local fields, phonons or spin–orbit coupling", "program": "dft", "known_error": "We have no test on magnets, and in our tests on 54 other crystals with direct gaps over 1.2 eV, it missed the refractive index measured below the gap by 3% on average."}, "notes": ["In a magnet one shift for all transitions is crude, and those within an ion's own shell, which colour many such crystals, are missing. If p, d or f levels of Te form a band edge, spin–orbit coupling mixes them, which can brighten a weak or forbidden transition, though not one that parity forbids, and can shrink the spread between polarisations.", "The onsets share the error of HSE06's gap. In our tests on 44 magnetic insulators of 3d metals, HSE06 missed the measured gap, mostly an edge of absorption, by 0.7 eV on average, and was usually too wide.", "The remaining notes are on the crystal's structure and ground state.", "In our tests on oxides of divalent Mn or Ni, the gap in r²SCAN with a U was mostly too narrow, by up to 1.8 eV.", "r²SCAN+U can choose the wrong magnetic order, or give one to a crystal that really has none."], "structure": {"cell": {"a": 5.419, "b": 5.567, "c": 9.386, "beta": 124.83}, "sites": [["Ca", "4e", 0.2349, 0.0532, 0.7483], ["Ni", "2a", 0, 0, 0], ["Te", "2d", 0.5, 0, 0.5], ["O", "4e", 0.1667, 0.1936, 0.4546], ["O", "4e", 0.2595, 0.7154, 0.4491], ["O", "4e", 0.353, 0.0306, 0.2595]], "relaxed_in": "r²SCAN+U (U = 2.4 eV on Ni)", "starting_structure": "a calculated one from the Alexandria database"}, "values": {"refractive_index_at_long_wavelengths": 1.94, "electronic_permittivity": 3.75, "refractive_index_at_589_nm": 1.97, "refractive_index_at_589_nm_by_polarisation": {"at 20° from c": 1.97, "at 25° from b": 1.98, "at 29° from a": 1.98}, "birefringence_at_long_wavelengths": 0.013, "birefringence_at_589_nm": 0.013, "abbe_number": 35, "onset_of_direct_absorption_at_1_per_μm_eV": 4.67, "onset_above_band_gap_eV": 0.46, "onset_of_direct_absorption_at_10_per_μm_eV": 5.09, "direct_absorption_at_589_nm_per_μm": 0, "efficiency_of_an_ideal_solar_cell_0.5_μm_thick_by_direct_absorption_percent": 0.0}, "ground_state": {"method": "r²SCAN+U", "program": "dft", "energy_above_hull_meV_per_atom": 0, "magnetic_order": "antiferromagnetic"}, "notes_on_the_results": {"notes": ["Every transition is moved up by 0.93 eV, which makes the least direct gap 4.21 eV, as in HSE06. That is also its band gap.", "The transition across r²SCAN+U's least direct gap is forbidden or nearly so: its Kane energy 2|p|²/m is under 0.01 eV. The first transition at that point whose mean Kane energy is 1 eV or more lies 0.84 eV higher.", "Direct absorption that is under 1 per μm, but can still matter in a thick piece, begins at the least direct gap of 4.21 eV.", "Some polarisation reaches 1 per μm at 4.60 eV, and at 4.74 eV all of them do, a spread of 0.14 eV. The first polarisation lies at 36° from b and the last at 41° from a, 85° apart.", "Up to 11 eV, the mean ε₂, smoothed, has peaks of 2.9 at 6.1 eV and 5.8 at 10.1 eV."]}, "run_times": {"this_property": ["HSE06 single point with band energies (40 atoms, 18 k-points, bands at 6 k-points, spin-polarised): 2.0 min on 32 vCPUs (AMD EPYC).", "r²SCAN+U single point with independent-particle optics (40 atoms, 96 k-points, 166 empty bands, spin-polarised): 1.7 h on 16 vCPUs (AMD EPYC).", "r²SCAN+U single point with independent-particle optics (40 atoms, 96 k-points, 1 k-point for the optics, 119 empty bands, spin-polarised): 24 s on one H100 GPU.", "Together these used 28 vCPU-hours and 24 s of an H100."]}}